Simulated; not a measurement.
{"formula": "Zr3InN", "space_group": "Cmcm", "property": "surface energy and work function", "of": {"face": "(0 0 1)", "terminations": ["ZrIn, with Zr at 1.96 Å beneath it as cut", "Zr, with N at 0.34 Å beneath it as cut"]}, "method": {"name": "r²SCAN on a slab", "program": "dft", "known_error": "In our r²SCAN tests, work functions were 0.2 eV too low on average and up to 0.7 (37 faces of 16 crystals), and five elements' mean surface energies within 21% of measurement; compounds' are untested."}, "notes": ["The surface stress is rough: in our test on one face of a metal, it went from 0.8 to 1.9 N/m with the mesh and the thickness.", "The cut breaks 19.8 Zr–Zr (3.20 to 3.29 Å), 14.9 Zr–In (3.02 to 3.04 Å) and 5.0 Zr–N (2.34 Å) bonds per nm², for the two new faces together.", "The slab's two sides differ, so its energy and stress are their means, and any pair of numbers is in the order of the terminations.", "The slab is bare and stoichiometric. A learned potential (PET-OMat) chose its cut and starting positions, from which r²SCAN relaxed it, with its middle held. A reconstruction may have been missed, and no other thickness was tried."], "caution": "The crystal's structure or ground state is in some doubt; see the notes after the results.", "values": {"mean_surface_energy_J_per_m2": 1.8, "work_function_eV": [3.97, 3.53], "mean_tensile_surface_stress_averaged_over_directions_N_per_m": 3.1, "outer_atoms_move_out_from_slab_middle_A": [{"Zr": -0.16, "In": 0.19}, {"Zr": -0.07}]}, "structure": {"cell": {"a": 3.383, "b": 11.928, "c": 9.188}, "sites": [["Zr", "4c", 0, 0.0367, 0.25], ["Zr", "8f", 0, 0.379, 0.0372], ["In", "4c", 0, 0.7475, 0.25], ["N", "4a", 0, 0, 0]], "relaxed_in": "r²SCAN", "starting_structure": "a calculated one, made by putting other elements into a structure from the Materials Project or the Crystallography Open Database and relaxing it with the learned potential PET-OMat", "slab": {"atoms": 20, "thickness_A": 18.4, "surface_cell": {"a": 3.38, "b": 6.2, "gamma": 74.2}}}, "ground_state": {"method": "r²SCAN", "program": "dft", "energy_above_hull_meV_per_atom": 0, "magnetic_order": "none"}, "notes_on_the_results": {"notes": ["The remaining notes are on the crystal's structure and ground state.", "Learned potentials relaxed some other structures of this formula and put them higher, and DFT didn't calculate them, so one may still be lower."]}, "run_times": {"this_property": ["The learned potential PET-OMat, first guess at the structure, which DFT may not use (10 atoms): 13 s on 4 vCPUs (AMD EPYC).", "The learned potential PET-OMat, screening and relaxations of candidate slabs, 3 runs (at most 112 atoms): from 38 s (1 face) to 4.5 min (14 faces) on 16 vCPUs (Intel Xeon), summing to 6.0 min.", "r²SCAN relaxation in a fixed cell, 3 runs (cell with vacuum): from 47 s (30 atoms, 44 k-points, 4 steps) to 79 s (20 atoms, 66 k-points, 5 steps) on 16 vCPUs, summing to 3.3 min.", "r²SCAN single point, 2 runs (cell with vacuum): 57 s (50 atoms, 42 k-points) and 90 s (20 atoms, 144 k-points) on 16 vCPUs.", "r²SCAN single point, 4 runs: from 48 s (10 atoms, 1,056 k-points) to 99 s (30 atoms, 96 k-points, cell with vacuum) on 4 vCPUs, summing to 4.8 min.", "r²SCAN relaxation in a fixed cell (30 atoms, 44 k-points, cell with vacuum, 5 steps): 31 s on 16 vCPUs (AMD EPYC).", "r²SCAN single point (30 atoms, 96 k-points, cell with vacuum): 34 s on 16 vCPUs (AMD EPYC).", "Together these used 3.8 vCPU-hours.", "These runs were for 4 cuts of its faces together."]}}